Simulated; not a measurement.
{"what": "The passage of one Ta atom through monolayer 1T-HfS₂ with one S vacancy in the upper face.", "series": ["Metals through monolayer 1T-HfS₂ with one S vacancy in the upper face (the metal changes)", "Ta through openings in monolayer 1T-HfS₂ (the opening changes)", "Ta through sheets with one chalcogen vacancy in the upper face (the sheet changes)"], "method": "Plane-wave PAW DFT in our DFT code, with a smooth cutoff about 330 eV, Gaussian smearing of 0.01 eV, a dipole correction and a search for lower electronic states at each minimum and top. Structures, and every value that names no other method, are from r²SCAN+rVV10 on Γ alone, at its own lattice constant. The values of HSE06+rVV10, rev-vdW-DF2, RPBE are single points at those structures, and not their own minima or saddles. HSE06's rVV10 has our DFT code's own fitted damping. RPBE has no dispersion. Each value under energies includes the change that r²SCAN+rVV10 gave on a Γ-centred 3×3 k-mesh. The periodic cell is neutral, with one guest, and the sheet free-standing, with no substrate, metal film or field. Energies are static, with no zero-point or thermal terms, and with collinear spin and no spin–orbit coupling.", "search": "The learned potential PET-MAD-S 1.6 proposed the structures: it dropped the atom on up to ten spots of each face (or of one, where they're alike) and put it at 16 random places in the sheet, all within 2.7 Å of the defect's middle, and relaxed 14 ways through, of which 3 had their minima relaxed in DFT. The minima and tops given here were then relaxed in r²SCAN+rVV10, with every atom free and the cell fixed, the tops by a climbing elastic band. The atom was also dropped into the widest channel in r²SCAN+rVV10 itself. The path is the lowest over all those hops, which may be joined through copies by symmetry. Hops that looked far lower than the highest weren't climbed. No path was tried on which the atom stays behind in place of one of the sheet's, so a lower route may exist.", "lab_check": "The barriers are unchecked, as we found no measured one for a metal's passage through a known opening. Against related measurements, mostly on supported sheets or bulk crystals, r²SCAN+rVV10 missed two of our marks. Taking a top under the free atom's energy plus 0.3 eV as passable, it gave 4 of 5 reported outcomes (3 of them inferred with DFT's help), but not the only one that was blocked, Au at bilayer silica. For K on graphene it gave a binding 46% (0.46 eV) stronger, and a height just over 7% lower, than those on graphite, against marks of 25% and 7%. It met our marks on 6 bond lengths in graphene's holes (1.2% off on average; 4 are EXAFS fits of N-doped carbon powders) and on adatoms' sites and magnetism (5 of 6 right, but not Co's site).", "known_errors": "The search can miss a lower path or minimum. A second one, with other random starts and twice the effort, moved 5 of 58 random cases' barriers by over 0.1 eV: one down by 0.4 eV (53%), and four up by 8 to 14%. Another learned potential led DFT to a barrier over 0.1 eV lower in 2 of 27 (by 4 to 5%), and to such a deeper minimum in 1 of 28 (by 7% of its binding). Cells about twice as large moved 10 barriers by 0.05 eV on average (1.5% of their mean, but 45% of the smallest), and their binding energies by up to 7%, though the cases that depend most on the k-mesh weren't among them. In 4 cases VASP, on the same structures, differed by up to 0.02 eV in the barrier (at most 8%) and up to 0.13 eV in the binding energy (29% of that one).", "definitions": "A minimum counts if the guest has pulled none of the sheet's atoms from its place and lies within 3.5 Å of the defect's axis, or else only where no other was found. A landing is the lowest such one that an atom dropped from that side relaxed into, which can lie within the sheet, or at which the proposed paths stopped at over 1.9 Å from the middle on that side, if the way from there has the same top. A barrier is the path's top over that landing, so it leaves out the energy to get away again afterwards. The binding energy is the free atom's and the empty sheet's, less that of the deepest minimum that counts, which needn't lie on the path. A height is over the sheet's middle plane, as that lies about the atom. The solid metal is bcc Ta.", "empty_sheet": {"cell": "Hf16S31", "unstrained_lattice_constant_A": 3.633, "faces_are_alike": false, "widest_straight_channel_radius_to_the_nuclei_A": 2.03, "cell_moment_muB": {"r²SCAN+rVV10": 0.0, "HSE06+rVV10": 0.0, "rev-vdW-DF2": 0.0, "RPBE": 0.0}, "highest_filled_and_lowest_empty_level_from_the_upper_vacuum_eV": {"r²SCAN+rVV10": [-5.13, -4.97], "HSE06+rVV10": [-5.17, -4.81]}, "about": "This is the lowest form that was found from starts near the plain cut. One whose atoms have hopped to other sites could be lower.", "largest_move_as_the_opening_relaxed_A": 0.41}, "free_atom_moment_muB": {"r²SCAN+rVV10": 3.0, "HSE06+rVV10": 3.0, "rev-vdW-DF2": 3.0, "RPBE": 3.0}, "energies": {"barrier_from_above_eV": {"r²SCAN+rVV10": 2.35, "HSE06+rVV10": 2.45, "rev-vdW-DF2": 1.96, "RPBE": 2.21}, "barrier_from_below_eV": {"r²SCAN+rVV10": 2.79, "HSE06+rVV10": 2.92, "rev-vdW-DF2": 2.44, "RPBE": 2.64}, "binding_energy_eV": {"r²SCAN+rVV10": 5.88, "HSE06+rVV10": 5.96, "rev-vdW-DF2": 5.95, "RPBE": 5.15}, "top_over_the_free_atom_eV": {"r²SCAN+rVV10": -3.09, "HSE06+rVV10": -3.04, "rev-vdW-DF2": -3.51, "RPBE": -2.52}, "deepest_minimum_over_the_solid_metal_eV": {"r²SCAN+rVV10": 2.43}, "top_over_the_solid_metal_eV": {"r²SCAN+rVV10": 5.22}, "deepest_minimum_over_an_adatom_on_the_perfect_sheet_eV": {"r²SCAN+rVV10": -0.71, "HSE06+rVV10": -0.87, "rev-vdW-DF2": -0.44, "RPBE": -0.48}, "top_over_an_adatom_on_the_perfect_sheet_eV": {"r²SCAN+rVV10": 2.08, "HSE06+rVV10": 2.05, "rev-vdW-DF2": 2.0, "RPBE": 2.16}}, "agreement": {"barrier_from_above": "The 4 functionals span 0.49 eV (21% of r²SCAN+rVV10's value), and agree on the sign.", "binding_energy": "The 4 functionals span 0.81 eV (14% of r²SCAN+rVV10's value), and agree on the sign.", "top_over_the_free_atom": "The 4 functionals span 0.99 eV (32% of r²SCAN+rVV10's value), and agree on the sign."}, "rates": {"about": "log₁₀ of the passages a second of an atom at the upper landing, by Arrhenius's law with an assumed, and not calculated, attempt frequency of 10¹³ per second. It leaves out getting away on the far side, and the atom's leaving by easier ways.", "at_100_C": {"r²SCAN+rVV10": -18.7, "HSE06+rVV10": -20.1, "rev-vdW-DF2": -13.5, "RPBE": -16.8, "spread_in_decades": 6.6}, "at_400_C": {"r²SCAN+rVV10": -4.6, "HSE06+rVV10": -5.3, "rev-vdW-DF2": -1.7, "RPBE": -3.5, "spread_in_decades": 3.7}}, "landing_from_above": {"height_A": 2.12, "nearest_neighbours_A": {"S": [2.38, 2.38], "Hf": [2.84, 2.84, 3.23]}, "guest_hirshfeld_moment_muB": 0.59, "guest_bader_charge_e": 0.45, "largest_move_of_a_sheet_atom_A": 0.52, "cell_moment_muB": {"r²SCAN+rVV10": 1.0, "HSE06+rVV10": 1.0, "rev-vdW-DF2": 1.0, "RPBE": 1.0}, "highest_filled_and_lowest_empty_level_from_the_upper_vacuum_eV": {"r²SCAN+rVV10": [-5.31, -4.73], "HSE06+rVV10": [-5.44, -4.58]}}, "landing_from_below": {"height_A": -2.0, "nearest_neighbours_A": {"S": [2.34, 2.34, 2.34], "Hf": [2.92, 2.92, 2.92]}, "guest_hirshfeld_moment_muB": 0.12, "guest_bader_charge_e": 0.8, "largest_move_of_a_sheet_atom_A": 0.32, "cell_moment_muB": {"r²SCAN+rVV10": 1.0, "HSE06+rVV10": 1.0, "rev-vdW-DF2": 1.0, "RPBE": 1.0}, "about_the_moments": "On the finer k-mesh r²SCAN+rVV10 gives the cell 0.56 μB, so these moments, and the splitting of any levels, come partly from the coarser one.", "highest_filled_and_lowest_empty_level_from_the_upper_vacuum_eV": {"r²SCAN+rVV10": [-5.3, -5.08], "HSE06+rVV10": [-5.35, -4.94]}}, "top_of_the_path": {"height_A": -0.3, "nearest_neighbours_A": {"S": [2.35, 2.39, 2.51, 2.92], "Hf": [2.77, 2.83, 3.27, 3.45]}, "guest_hirshfeld_moment_muB": 0.01, "guest_bader_charge_e": 0.94, "sheet_bonds_opened": ["Hf–S from 2.49 to 3.21 Å", "Hf–S from 2.51 to 4.34 Å"], "sheet_bonds_made": ["Hf–S from 4.21 to 2.54 Å"], "largest_move_of_a_sheet_atom_A": 1.74, "cell_moment_muB": {"r²SCAN+rVV10": 1.0, "HSE06+rVV10": 1.0, "rev-vdW-DF2": 1.0, "RPBE": 1.0}, "about_the_moments": "On the finer k-mesh r²SCAN+rVV10 gives the cell 1.22 μB, so these moments, and the splitting of any levels, come partly from the coarser one.", "highest_filled_and_lowest_empty_level_from_the_upper_vacuum_eV": {"r²SCAN+rVV10": [-5.14, -5.0], "HSE06+rVV10": [-5.2, -4.85]}, "energy_of_bending_the_sheet_alone_eV": 4.57}, "path": {"about": "From above to below, in r²SCAN+rVV10, without the finer mesh. Energies count from the landing from above, and the images' include the smearing's entropy.", "steps": [{"minimum_eV": 0.0, "height_A": 2.12, "nearest_neighbours_A": {"S": [2.38, 2.38], "Hf": [2.84, 2.84, 3.23]}}, {"hop": "not climbed, as it looked far lower than the highest"}, {"minimum_eV": 0.06, "height_A": 1.29, "nearest_neighbours_A": {"S": [2.44, 2.53, 2.63, 2.7], "Hf": [2.76, 2.9, 3.02]}}, {"hop": "climbed", "top_eV": 1.29, "images_height_A": [1.29, 1.19, 0.95, 0.34, 0.09], "images_eV": [0.06, 0.62, 1.29, 0.97, 0.78], "images_cell_moment_muB": [1.0, 1.0, 1.0, 1.0, 1.0]}, {"minimum_eV": 0.78, "height_A": 0.09, "nearest_neighbours_A": {"S": [2.37, 2.45, 2.49, 2.59], "Hf": [2.89, 3.07, 3.27, 3.5]}}, {"hop": "climbed", "top_eV": 2.19, "images_height_A": [0.09, -0.12, -0.3, -0.6, -0.78, -0.82], "images_eV": [0.78, 1.28, 2.19, 1.78, 1.61, 1.57], "images_cell_moment_muB": [1.0, 1.0, 1.0, 1.0, 1.0, 1.0]}, {"minimum_eV": 1.57, "height_A": -0.82, "nearest_neighbours_A": {"S": [2.27, 2.52, 2.55, 2.56], "Hf": [2.84, 2.93, 3.16, 3.43]}}, {"hop": "climbed", "top_eV": 1.85, "images_height_A": [-0.82, -0.85, -1.05, -1.55, -1.82, -2.0], "images_eV": [1.57, 1.67, 1.85, 0.43, -0.14, -0.61], "images_cell_moment_muB": [1.0, 1.0, 1.0, 1.0, 1.0, 1.0]}, {"minimum_eV": -0.61, "height_A": -2.0, "nearest_neighbours_A": {"S": [2.34, 2.34, 2.34], "Hf": [2.92, 2.92, 2.92]}}], "crosses_this_far_from_the_axis_A": 1.5, "higher_paths_tops_eV": [2.28, 2.28]}, "structures": {"about": "Cartesian positions in Å, from r²SCAN+rVV10, of the guest and of 24 of the sheet's atoms about its way.", "cell": [[14.533, 0.0, 0.0], [-7.267, 12.586, 0.0], [0.0, 0.0, 17.0]], "empty": ["Hf -2.09 1.21 -0.27", "S -1.76 -1.01 -1.39", "Hf -3.67 4.26 0.06", "S -1.82 3.06 1.38", "S -3.79 2.19 -1.58", "Hf 0.00 -2.41 -0.27", "S 1.74 -3.10 1.38", "S 0.00 -4.37 -1.58", "Hf 2.09 1.21 -0.27", "S 3.56 0.04 1.38", "S 1.76 -1.01 -1.39", "Hf 0.00 4.20 0.01", "S 1.82 3.06 1.38", "S 0.00 2.03 -1.39", "S -1.83 5.25 -1.41", "Hf 3.64 -2.10 0.01", "Hf 3.67 4.26 0.06", "S 3.79 2.19 -1.58", "S 1.83 5.25 -1.41", "Hf -5.52 1.04 0.06", "S -3.56 0.04 1.38", "S -5.46 -1.04 -1.41", "Hf -3.64 -2.10 0.01", "S -1.74 -3.10 1.38"], "landing_from_above": ["Ta 0.00 1.54 1.83", "Hf -1.73 1.11 -0.38", "S -1.79 -1.11 -1.52", "Hf -3.61 4.17 0.02", "S -1.79 3.05 1.41", "S -3.74 2.19 -1.50", "Hf 0.00 -2.24 -0.15", "S 1.75 -3.06 1.44", "S 0.00 -4.30 -1.40", "Hf 1.73 1.11 -0.38", "S 3.43 0.06 1.34", "S 1.79 -1.11 -1.52", "Hf 0.00 4.10 -0.13", "S 1.80 3.05 1.41", "S 0.00 2.22 -1.88", "S -1.85 5.28 -1.43", "Hf 3.63 -2.08 0.02", "Hf 3.61 4.17 0.02", "S 3.74 2.19 -1.50", "S 1.86 5.28 -1.43", "Hf -5.42 1.07 0.06", "S -3.43 0.06 1.34", "S -5.45 -1.03 -1.39", "Hf -3.64 -2.08 0.02", "S -1.75 -3.06 1.45"], "landing_from_below": ["Ta 0.00 0.00 -2.12", "Hf -1.91 1.10 -0.21", "S -1.98 -1.14 -1.60", "Hf -3.63 4.22 0.04", "S -1.80 3.05 1.40", "S -3.68 2.12 -1.52", "Hf 0.00 -2.20 -0.21", "S 1.74 -3.08 1.40", "S 0.00 -4.25 -1.52", "Hf 1.91 1.10 -0.21", "S 3.54 0.03 1.40", "S 1.98 -1.14 -1.60", "Hf 0.00 4.21 0.04", "S 1.80 3.05 1.40", "S 0.00 2.28 -1.60", "S -1.83 5.27 -1.40", "Hf 3.64 -2.10 0.04", "Hf 3.63 4.22 0.04", "S 3.68 2.12 -1.52", "S 1.83 5.27 -1.40", "Hf -5.47 1.03 0.04", "S -3.54 0.03 1.40", "S -5.48 -1.05 -1.40", "Hf -3.64 -2.10 0.05", "S -1.74 -3.08 1.40"], "top_of_the_path": ["Ta -0.61 0.79 -0.63", "Hf -3.29 0.48 -1.30", "S -1.65 -1.33 -1.48", "Hf -3.60 4.15 -0.27", "S -1.70 2.56 0.56", "S -4.30 2.51 -2.00", "Hf 0.07 -2.30 0.17", "S 1.88 -3.13 1.61", "S 0.04 -4.25 -1.24", "Hf 2.12 1.21 -0.03", "S 3.60 0.02 1.60", "S 1.66 -0.94 -1.24", "Hf 0.10 4.16 -0.35", "S 1.74 3.20 1.39", "S 0.60 2.28 -1.97", "S -1.80 5.31 -1.62", "Hf 3.70 -2.06 0.11", "Hf 3.69 4.26 0.14", "S 3.89 2.24 -1.37", "S 2.03 5.34 -1.50", "Hf -5.70 1.16 0.25", "S -3.52 0.09 1.13", "S -5.37 -0.97 -1.37", "Hf -3.67 -2.28 0.23", "S -1.78 -3.08 1.67"]}, "run_times": ["relaxation with r²SCAN+rVV10 in our DFT code (3 atoms): 8 s on 8 vCPUs (AMD EPYC).", "starting structures, relaxed by the learned potential PET-MAD-S 1.6 (47 atoms): 39 s on 4 vCPUs (AMD EPYC).", "r²SCAN+rVV10 relaxations in our DFT code, with searches for lower electronic states, 29 runs (47 to 48 atoms): 51 to 566 s each on 16 vCPUs (AMD EPYC, AMD EPYC 9755, Intel Xeon).", "a search for resting places and paths, by the learned potential PET-MAD-S 1.6 (48 atoms): 699 s on 8 vCPUs (Intel Xeon).", "r²SCAN+rVV10 climbing elastic band in our DFT code, with a search for lower electronic states at its top, 7 runs (48 atoms): 614 to 8,650 s each on 16 vCPUs (AMD EPYC, Intel Xeon).", "single points in our DFT code, with searches for lower electronic states, by r²SCAN+rVV10, rev-vdW-DF2, RPBE, 5 runs (1 to 48 atoms): 50 to 914 s each on 16 vCPUs (AMD EPYC, Intel Xeon).", "HSE06+rVV10 single point in our DFT code, started from r²SCAN+rVV10's, with searches for lower electronic states, 3 runs (48 atoms): 21 to 54 s each on one H100.", "single points in our DFT code, with searches for lower electronic states, by r²SCAN+rVV10 (47 atoms): 434 s on 16 vCPUs (Intel Xeon).", "HSE06+rVV10 single point in our DFT code, started from r²SCAN+rVV10's, with searches for lower electronic states, 2 runs (1 to 47 atoms): 14 to 26 s each on one H200.", "r²SCAN+rVV10 relaxation of the solid metal in our DFT code (1 atoms): 18 s on 8 vCPUs (AMD EPYC)."]}